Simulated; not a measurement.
{"formula": "PbU3O8", "space_group": "P-1", "property": "magnetic ordering temperature, exchange couplings and magnons", "method": {"name": "r²SCAN+U (U = 1 eV on uranium) fit to collinear orders' energies, with a classical Monte Carlo", "program": "The DFT code and UppASD 6.0.2", "known_error": "Our tests had too few crystals with such spins to give its error."}, "notes": ["The couplings are from the energies of collinear orders, with the relaxed crystal held. 26 runs were made, in cells of up to 24 atoms. The k-meshes have 60 to 120 points.", "The Curie–Weiss temperature is much rougher than an ordering temperature, and can have the wrong sign where couplings compete.", "With a U the couplings and magnons may still be too strong. Classical spins order too low, which can hide that in the temperature.", "An element's sites are numbered as they come in the structure.", "The remaining notes are on the crystal's structure and ground state.", "The ground state's moments on uranium are the spins alone, without the orbital moments that spin–orbit coupling brings. The real moments on uranium, and their order, may be quite different, or they may vanish.", "In our tests on UO₂, CeO₂ and CeF₃, the gap in r²SCAN+U was about 1 to 3 eV too narrow (against the measured gaps in Chen and Kaltsoyannis, J. Phys. Chem. C 126, 11426, 2022; Lukens et al., Chemical Science, 2023; and Itoh et al., Journal of Luminescence, 2009).", "With spin–orbit coupling a gap in r²SCAN+U is usually too narrow, so it needn't be nearer the real one than the gap without.", "r²SCAN+U can choose the wrong magnetic order, or give one to a crystal that really has none.", "With a U, an order of the f orbitals can distort a crystal far more than it really does."], "caution": "Some of these results are doubtful; see the notes after them.", "structure": {"cell": {"a": 3.856, "b": 6.668, "c": 6.872, "alpha": 110.37, "beta": 90.31, "gamma": 90.04}, "sites": [["Pb", "1a", 0, 0, 0], ["U", "1e", 0.5, 0.5, 0], ["U", "1f", 0.5, 0, 0.5], ["U", "1g", 0, 0.5, 0.5], ["O", "2i", 0.0198, 0.1485, 0.4026], ["O", "2i", 0.0322, 0.5899, 0.8611], ["O", "2i", 0.4687, 0.604, 0.3784], ["O", "2i", 0.4831, 0.1597, 0.8545]], "relaxed_in": "r²SCAN+U (U = 1 eV on uranium)", "starting_structure": "a calculated one, made by putting other elements into a structure from the Materials Project or the Crystallography Open Database and relaxing it with the learned potential PET-OMat"}, "values": {"curie_temperature_K": null}, "ground_state": {"method": "r²SCAN+U", "program": "dft", "energy_above_hull_meV_per_atom": 9, "magnetic_order": "ferromagnetic"}, "notes_on_the_results": {"notes": ["Because of the f moments of U, none of the figures below is given as a value.", "They are fitted to E = −Σ J e·e over pairs of unit vectors, so a positive J favours parallel spins. There are 16 couplings, out to 6.8 Å, which take in those of longer bonds. Of the couplings, 8 are too small to tell from none, and taken as none. The fit has no separate term for 5 bonds within that reach, the shortest at 5.48 Å, so their couplings are either missing or taken in by others. The model lacks a coupling between spins two steps apart along a row of neighbours, at 7.7 Å, which no order in a merely doubled cell can show. The fit misses the energies by 0.21 meV per spin, where those energies span 16 meV per spin. So large a misfit could hide weak couplings that matter, so the results are rough. The spins are U3 1.0, U2 2.0 and U1 1.0 μB, by the orders' net moments. Spin–orbit coupling is left out, and the functional describes the f moments of U badly, so what follows may be far from the truth.", "The chief couplings in meV, each with the first atom's number of such neighbours: U3–U2 +6.89 (2 at 3.85 Å), +1.18 (2 at 3.85 Å); U3–U3 +0.56 (2 at 3.86 Å); U1–U1 +0.61 (2 at 3.86 Å); U2–U1 +1.65 (2 at 3.87 Å); U3–U1 +2.33 (2 at 3.93 Å), +1.91 (2 at 3.95 Å), −0.21 (2 at 6.64 Å).", "All of one atom's couplings add up to: U3 +25.3, U2 +19.4, U1 +12.6 meV.", "In the model this order is stable against every small turn, so no spiral, canting or other order lies lower. But the coupling that the model lacks, two steps along a row, can turn such an order into a spiral, and usually lowers the ordering temperature. So a spiral isn't ruled out for the crystal.", "In a classical Monte Carlo (UppASD) it orders at 49 K, against 78 K in mean field. The Curie–Weiss temperature is +62 K for these classical spins.", "Magnons, by UppASD's linear spin-wave theory without anisotropy: their band is 65 meV wide, and the stiffness D of ħω = Dq² is 60 meV Å², the geometric mean of three principal values that run from 30 to 120. That is an exchange stiffness A of 0.58 pJ/m.", "With the same couplings, quantum spins that all had one S would have mean-field and Curie–Weiss temperatures (S + 1)/S times as large as these classical ones. But the model's moments differ in size, and if the real spins do too, no such factor holds.", "The remaining notes are on the crystal's structure and ground state.", "The crystal's relaxation began in space group Cmmm with 12 atoms in the primitive cell, and didn't keep that symmetry."]}, "run_times": {"this_property": ["r²SCAN+U single point, 26 runs (spin-polarised): from 43 s (12 atoms, 120 k-points) to 6.5 min (24 atoms, 60 k-points) on 16 vCPUs (Intel Xeon), summing to 74 min.", "UppASD, classical Heisenberg Monte Carlo temperature scan with the model's ground state and spin waves (3 spins and 14 couplings per cell, supercells of some thousands of spins): 31 s on 16 vCPUs (AMD EPYC).", "Together these used 20 vCPU-hours."]}}